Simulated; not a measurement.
{"series": "Permittivity and gap: rutile TiO₂ with 1 Hf for Ti in 8 formula units, as a (hkl) film at −2% biaxial strain", "what_changes": "the film's plane", "about": "These values are gathered from the members' own records, and the series may have further members that aren't given here. A pair of members is compared in the methods that have both. The methods disagree on it if two put it in opposite orders, each by more than any stated margin, and it's otherwise too close to tell if one is within that margin. Signs are counted likewise. A percentage is null where the mean size is within the margin. Agreement between methods doesn't show that they're right.", "quantities": [{"quantity": "1000 over the static permittivity normal to the film", "methods_and_checks": ["DFT in VASP at 0 K, in small ordered cells, from structures that the learned potential PET-MAD proposed. Each functional has its own relaxations. A ferroelectric cell's permittivity is that of one frozen domain. So a dopant or strain that makes it more polar can lower it here, and yet raise it at room temperature, by bringing the Curie point nearer. No such permittivity has a check against measurements. Of the checks against measurements that bear on such cells, r²SCAN+rVV10 passed 1 and missed 4, as the members' records say. It missed the check of changes with doping and alloying. A doped cell is one arrangement in one shape of cell, either of which can decide the sign of a change. Undoped rutile TiO₂ is much too soft here. Its permittivity in r²SCAN+rVV10 is about 270 along a and 440 along c, against a measured 90 and 167 at room temperature, and 115 and 251 at 4 K (Samara and Peercy). So it probably turns polar too readily with strain or dopants. In PBEsol even the stress-free crystal distorts, by its vibration at (½, ½, ¼), which the real one doesn't."], "members": [{"member": "(001)", "r²SCAN+rVV10": 3.4, "PBEsol": 2.5, "LDA": 4.3}, {"member": "(110)", "note": "Its own record lists a doubt.", "r²SCAN+rVV10": 6.1, "PBEsol": 8.0, "LDA": 3.1}], "agreement": {"margin": 0.3, "all methods": {"on_each_member's_sign": {"agree": 2, "disagree": 0}, "on_each_pair's_order": {"agree": 0, "disagree": 1}}, "PBEsol against r²SCAN+rVV10": {"on_each_member's_sign": {"agree": 2, "disagree": 0}, "on_each_pair's_order": {"agree": 1, "disagree": 0}, "mean_difference": 0.5, "mean_absolute_difference_as_percent_of_the_mean_size": 29.5, "mean_absolute_difference_in_changes_between_members_as_percent_of_their_mean_size": 103.7}, "LDA against r²SCAN+rVV10": {"on_each_member's_sign": {"agree": 2, "disagree": 0}, "on_each_pair's_order": {"agree": 0, "disagree": 1}, "mean_difference": -1.05, "mean_absolute_difference_as_percent_of_the_mean_size": 41.1, "mean_absolute_difference_in_changes_between_members_as_percent_of_their_mean_size": 144.4}}}, {"quantity": "1000 over the mean static permittivity", "methods_and_checks": ["DFT in VASP at 0 K, in small ordered cells, from structures that the learned potential PET-MAD proposed. Each functional has its own relaxations. A ferroelectric cell's permittivity is that of one frozen domain. So a dopant or strain that makes it more polar can lower it here, and yet raise it at room temperature, by bringing the Curie point nearer. No such permittivity has a check against measurements. Of the checks against measurements that bear on such cells, r²SCAN+rVV10 passed 1 and missed 4, as the members' records say. It missed the check of changes with doping and alloying. A doped cell is one arrangement in one shape of cell, either of which can decide the sign of a change. Undoped rutile TiO₂ is much too soft here. Its permittivity in r²SCAN+rVV10 is about 270 along a and 440 along c, against a measured 90 and 167 at room temperature, and 115 and 251 at 4 K (Samara and Peercy). So it probably turns polar too readily with strain or dopants. In PBEsol even the stress-free crystal distorts, by its vibration at (½, ½, ¼), which the real one doesn't."], "members": [{"member": "(001)", "r²SCAN+rVV10": 4.8, "PBEsol": 4.4, "LDA": 5.0}, {"member": "(110)", "note": "Its own record lists a doubt.", "r²SCAN+rVV10": 8.9, "PBEsol": 8.8, "LDA": 6.1}], "agreement": {"margin": 0.3, "all methods": {"on_each_member's_sign": {"agree": 2, "disagree": 0}, "on_each_pair's_order": {"agree": 1, "disagree": 0}}, "PBEsol against r²SCAN+rVV10": {"on_each_member's_sign": {"agree": 2, "disagree": 0}, "on_each_pair's_order": {"agree": 1, "disagree": 0}, "mean_difference": -0.25, "mean_absolute_difference_as_percent_of_the_mean_size": 3.6, "mean_absolute_difference_in_changes_between_members_as_percent_of_their_mean_size": 7.3}, "LDA against r²SCAN+rVV10": {"on_each_member's_sign": {"agree": 2, "disagree": 0}, "on_each_pair's_order": {"agree": 1, "disagree": 0}, "mean_difference": -1.3, "mean_absolute_difference_as_percent_of_the_mean_size": 21.9, "mean_absolute_difference_in_changes_between_members_as_percent_of_their_mean_size": 73.2}}}, {"quantity": "the permittivity between fields of ±1 MV/cm normal to the film", "methods_and_checks": ["DFT in VASP at 0 K, in small ordered cells, from structures that the learned potential PET-MAD proposed. Each functional has its own relaxations. Of the checks against measurements that bear on such cells, r²SCAN+rVV10 passed none and missed 1, as the members' records say. A doped cell is one arrangement in one shape of cell, either of which can decide the sign of a change."], "members": [{"member": "(001)", "r²SCAN+rVV10": 218.0, "PBEsol": 262.0, "LDA": 190.0}, {"member": "(110)", "note": "The field switches it in r²SCAN+rVV10 and PBEsol. Its own record lists a doubt.", "r²SCAN+rVV10": 244.0, "PBEsol": 278.0, "LDA": 218.0}], "agreement": {"margin": 6.5, "all methods": {"on_each_member's_sign": {"agree": 2, "disagree": 0}, "on_each_pair's_order": {"agree": 1, "disagree": 0}}, "PBEsol against r²SCAN+rVV10": {"on_each_member's_sign": {"agree": 2, "disagree": 0}, "on_each_pair's_order": {"agree": 1, "disagree": 0}, "mean_difference": 39.0, "mean_absolute_difference_as_percent_of_the_mean_size": 16.9, "mean_absolute_difference_in_changes_between_members_as_percent_of_their_mean_size": 38.5}, "LDA against r²SCAN+rVV10": {"on_each_member's_sign": {"agree": 2, "disagree": 0}, "on_each_pair's_order": {"agree": 1, "disagree": 0}, "mean_difference": -27.0, "mean_absolute_difference_as_percent_of_the_mean_size": 11.7, "mean_absolute_difference_in_changes_between_members_as_percent_of_their_mean_size": 7.7}}}, {"quantity": "the gap, in eV", "methods_and_checks": ["DFT in VASP at 0 K, in small ordered cells, from structures that the learned potential PET-MAD proposed. Each functional has its own relaxations, but for the hybrids and any G₀W₀, which are on the r²SCAN+rVV10 structures. Of the checks against measurements that bear on such cells, HSE06 passed 1 and missed none, as the members' records say. A doped cell is one arrangement in one shape of cell, either of which can decide the sign of a change."], "members": [{"member": "(001)", "r²SCAN+rVV10": 2.35, "PBEsol": 1.98, "LDA": 1.95, "HSE06": 3.57, "dielectric-dependent hybrid": 3.22}, {"member": "(110)", "note": "Its own record lists a doubt.", "r²SCAN+rVV10": 2.34, "PBEsol": 1.99, "LDA": 1.93, "HSE06": 3.55, "dielectric-dependent hybrid": 3.24}], "agreement": {"margin": 0.02, "all methods": {"on_each_member's_sign": {"agree": 2, "disagree": 0}, "on_each_pair's_order": {"agree": 0, "disagree": 0, "too_close_to_tell": 1}}, "PBEsol against r²SCAN+rVV10": {"on_each_member's_sign": {"agree": 2, "disagree": 0}, "on_each_pair's_order": {"agree": 0, "disagree": 0, "too_close_to_tell": 1}, "mean_difference": -0.36, "mean_absolute_difference_as_percent_of_the_mean_size": 15.4, "mean_absolute_difference_in_changes_between_members_as_percent_of_their_mean_size": null}, "LDA against r²SCAN+rVV10": {"on_each_member's_sign": {"agree": 2, "disagree": 0}, "on_each_pair's_order": {"agree": 0, "disagree": 0, "too_close_to_tell": 1}, "mean_difference": -0.405, "mean_absolute_difference_as_percent_of_the_mean_size": 17.3, "mean_absolute_difference_in_changes_between_members_as_percent_of_their_mean_size": null}, "HSE06 against r²SCAN+rVV10": {"on_each_member's_sign": {"agree": 2, "disagree": 0}, "on_each_pair's_order": {"agree": 0, "disagree": 0, "too_close_to_tell": 1}, "mean_difference": 1.21, "mean_absolute_difference_as_percent_of_the_mean_size": 51.8, "mean_absolute_difference_in_changes_between_members_as_percent_of_their_mean_size": null}, "dielectric-dependent hybrid against r²SCAN+rVV10": {"on_each_member's_sign": {"agree": 2, "disagree": 0}, "on_each_pair's_order": {"agree": 0, "disagree": 0, "too_close_to_tell": 1}, "mean_difference": 0.885, "mean_absolute_difference_as_percent_of_the_mean_size": 37.7, "mean_absolute_difference_in_changes_between_members_as_percent_of_their_mean_size": null}}}]}